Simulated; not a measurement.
{"formula": "CrSnGeO6", "space_group": "P4_2nm", "property": "magnetocrystalline anisotropy and orbital moments", "method": {"name": "r²SCAN with spin–orbit coupling, in the projected form, by second variation, without the spins' canting", "program": "dft", "known_error": "Our tests hardly cover such a crystal, and so don't give its error. r²SCAN has no unique form for spins that can tilt. On 60 random magnets with small cells, in the DFT code but with older PAW data and coarser k-meshes, the spin–orbit part in its multicollinear form, which we trust less, differed from the projected form's by a median of 21%, and had the other sign for 6."}, "notes": ["These values belong to the calculated collinear order, which may well not be the real one, and another order would have others.", "The anisotropy is for 0 K, and includes the dipolar energy. We haven't tested the orbital moments against measurements.", "An element's sites are numbered as they come in the structure.", "The remaining notes are on the crystal's structure and ground state.", "r²SCAN+U can choose the wrong magnetic order, or give one to a crystal that really has none."], "caution": "Some of these results are doubtful; see the notes after them.", "structure": {"cell": {"a": 4.521, "c": 9.034}, "sites": [["Cr", "2a", 0, 0, 0], ["Sn", "2a", 0, 0, 0.3318], ["Ge", "2a", 0, 0, 0.6669], ["O", "4c", 0.1833, 0.1833, 0.8306], ["O", "4c", 0.2022, 0.2022, 0.5091], ["O", "4c", 0.2043, 0.2043, 0.1575]], "relaxed_in": "r²SCAN+U (U = 1 eV on Cr)", "starting_structure": "a calculated one from the Alexandria database"}, "values": {"anisotropy_constant_MJ_per_m3": 0.04, "anisotropy_energy_meV_per_magnetic_atom": 0.023, "easy_axis": "c", "direction_is_clear_of_the_known_error": false, "spin_magnetisation_T": 0.25, "orbital_moments_μB": {"spins along c": {"Cr": -0.026}, "spins along a": {"Cr": -0.03}}}, "ground_state": {"method": "r²SCAN+U", "program": "dft", "energy_above_hull_meV_per_atom": 61, "magnetic_order": "ferromagnetic", "kind_of_order_is_decided_in_this_method": false}, "notes_on_the_results": {"notes": ["These values may be far off, even in sign, since it is an insulator whose Cr has 2 of one spin's d orbitals, and none of the other's, over 80% full.", "Spin–orbit coupling is added to the collinear state by second variation. In r²SCAN the spin moments within atomic spheres are Cr 1.73, O2 −0.05 μB. This calculation leaves out the U, so its moments and gap differ from the ground state's. Without spin–orbit coupling, and on a rough k-mesh, the gap is about 0.3 eV.", "The easy axis comes out as c. Spins at right angles to it, along a, cost 0.0232 meV per magnetic atom more, so K = 0.040 MJ/m³, to within about 0.002 from the k-points and their smearing. K is less than semilocal functionals usually miss by in an insulator, so which direction is easier isn't settled.", "In meV per magnetic atom, the energy along a less that along c is made of +0.0208 from spin–orbit coupling in second variation and +0.0024 from the dipolar fields between the atoms (without a sample's shape). Half the change in each element's spin–orbit energy is Cr +0.0249, Sn −0.0022, Ge −0.0015, O −0.0007. That splits what two elements cause together equally between them, and would add up to the first part if second order were exact.", "Orbital moments are means over a site's atoms, projected on orthogonalised (Löwdin) atomic orbitals, in second variation, and positive where parallel to the atom's spin.", "The anisotropy field 2|K|/M would be 0.40 T and the hardness 0.89, but no field, magnetic hardness or energy product is given as a value, since K's sign isn't settled.", "The dipolar part is summed over the spin density of the run without spin–orbit coupling. It leaves out each atom's field on itself, taking an atom to be all the points that lie nearest to it. With touching spheres as the atoms, it would be +0.0018 meV per magnetic atom, in place of +0.0024.", "In its projected form, r²SCAN sees the spin density only along the direction that is being tested, so a tilt of the spins away from that direction has no exchange field. Symmetry lets the spins cant when they lie along some of these directions. The projected form leaves out the energy of that canting, which can exceed the whole anisotropy, and reverse its sign. Second variation in the multicollinear form, which includes canting but can also give an ion a false anisotropy, above all one of spin ½, would make the whole energy along a less that along c +0.0376 meV per magnetic atom, in place of +0.0232.", "The finest k-mesh has 576 points, with a smearing of 0.05 eV. The directions are compared by their free energies at that smearing. The PAW data and the cutoff, of 594 eV, are the defaults of the DFT code.", "The remaining notes are on the crystal's structure and ground state.", "The magnetic order is undecided, since the lowest states are too close to rank with confidence.", "The gap depends on the order: in r²SCAN+U and on the same k-points, another state, with opposed spins and no net moment, has a gap that is 0.25 eV wider.", "In our tests on oxides of tetravalent or pentavalent Cr, so narrow a gap in r²SCAN with a U was typically a quarter of HSE06's. So it may be several times too narrow, though the only one that we could set against measurement was too wide."]}, "run_times": {"this_property": ["r²SCAN single point (18 atoms, 72 k-points, spin-polarised): 32 s on 4 vCPUs (Intel Xeon).", "NumPy and SciPy, dipolar sum over the spin density: 18 s on 4 vCPUs (Intel Xeon).", "r²SCAN single point with force-theorem magnetic anisotropy, continued from the converged state, 2 runs (18 atoms, 72 k-points, 576-point k-mesh for the non-self-consistent bands, spin-polarised): 3.3 to 4.4 min each on 4 vCPUs (Intel Xeon).", "Together these used 34 vCPU-minutes."]}}